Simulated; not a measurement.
{"property": "capture of carriers at a defect's level", "host": "Hf₀.₅Zr₀.₅O₂ in hafnia's polar orthorhombic form, with Hf and Zr in alternate (001) planes", "formula": "HfZrO4", "space_group": "Pc", "defect": "N on a site of O next to Si on a site of Hf", "symbol": "N_O–Si_Hf", "level": "(+3/+2)", "lies_on": "site 2 of O's 4 kinds (2 Hf and 1 Zr at a mean 2.11 Å in the crystal)", "method": "Every value is calculated by DFT, and not measured, in our plane-wave PAW DFT code. Each is under its method's name: the screened hybrid HSE06; DD-r²SCAN, which is r²SCAN with a share of 1/ε∞ = 0.205 of unscreened exact exchange; the middle-range hybrid HISS; or plain r²SCAN, whose gap is too narrow. The cell has 144 sites, on r²SCAN's lattice, with one mean-value k-point and smooth cutoffs centred on 510 eV (HSE06 and HISS) and 540 eV (DD-r²SCAN and r²SCAN). Each charge's start came from a search of many sites, shapes and spins in r²SCAN and HSE06, on an earlier build. HSE06 relaxed those starts. To find two states that a downhill path joins, one charge's structure is then given the other charge and relaxed. Each method relaxed both states at those spins, and followed each along the line through the minima, with closed shells kept unpolarised. Lower electronic states were searched for at both minima's structures, and not at the other points. The points take a looser SCF tolerance than the default, which moved a test's energy by under 0.2 meV. Where the carrier leaves its orbital on the defect, the difference of the two curves is extended as a straight line. Levels have Kumagai and Oba's correction (Phys. Rev. B 89, 195205), and count from that method's own band edges. The ions beyond the cell are added, as a second vibration that a point charge displaces, to the relaxation energies, Huang–Rhys factors, light, barriers and cross-sections. Cross-sections follow Alkauskas, Yan and Van de Walle (Phys. Rev. B 90, 075202), on each method's anharmonic curves. All take HSE06's electron–phonon coupling with the bands within 26 meV of the edge, uncorrected for the cell's charge, and a point charge's Sommerfeld factor at HSE06's harmonic mean mass. That analysis is by our own code. There is no spin–orbit coupling, dispersion term, vibrational entropy or narrowing of the gap by vibrations.", "lab_check": {"result": "This kind missed most of the marks that were set before it was compared with measurements. Only its levels passed. The figures are HSE06's, mostly for Si, Ge and GaN, and no gate oxide or silicon nitride was checked.", "levels": "Passed in HSE06 and DD-r²SCAN, and missed in the other two. 55 of 57 were found, and missed by 0.13 eV on average (10% of the gap), and by up to 0.67. DD-r²SCAN's missed by 0.13, HISS's by 0.18 and r²SCAN's by 0.28. Differences within a host missed by 0.14 eV, which is 90% of their mean size, though those over 0.2 eV had the right sign in 93% of pairs. The only three in oxides (Ga₂O₃ and ZnO) were all about 0.4 eV too shallow (34 to 71% of their depth). HSE06's gaps of GaN and AlN are 8% too narrow, and the other hybrids' 5 to 16% too wide. Oxides' gaps may be further off.", "relaxation_energies": "Missed. 20 were too large by 0.17 eV on average (53% of the measured mean), as an offset and not a factor, and the other hybrids' were larger still. In GaN about 0.07 eV of that comes from how the measured ones are defined. Changes within a host were good to 28%, and those over 0.1 eV had the right sign in 96% of pairs. Ten phonon energies were 37% too low, largely as they leave out the ions beyond the cell.", "light": "Missed. All 16 energies were too low, by 0.45 eV on average (17%; DD-r²SCAN's missed by 12% and HISS's by 11%) and by up to 1.3 in ZnO, though changes over 0.2 eV within a host all had the right sign. Ten widths in GaN were within 11% on average, but their order was unreliable.", "cross_sections": "Missed badly. 30 of 44 got a value. The 16 that release under three times their relaxation energy were off by a median factor of 10, and by up to 10⁵. The other 14 were off by a median factor of about 6,000, and by up to 10¹⁰ or more, nearly all too low, as were all 7 at attractive centres.", "barriers": "Missed. The cross-sections' own had a value for only 11, which missed by 0.02 eV on average, or as much as their size. Of the 16 classical barriers on the curves, 8 were under 0.1 eV, and the rest were 0.12 to 2.3 eV. So a high barrier or a small cross-section here doesn't show that the real capture is slow."}, "known_error": "A random sample, of 69 levels of 25 defects, was repeated in HSE06 in a cell about twice as large, at one k-point. In gaps over 2 eV the levels moved by 0.3% of the gap on average, the relaxation energies by 1.5% of their mean and the barriers by 5% of theirs. In narrower gaps those were 1.3%, 7% and 27%, the last mostly in a few cases. Cross-sections typically moved under twofold, but at worst by over 10⁵ (in Ge). By the later, fuller set of those repeats, about one in nine distances between the minima, and one in seven Huang–Rhys factors, moved by 10% or more. Searching 26 crossings in all coordinates changed their barriers by about 20% of their mean, and lowered 5 by over 0.1 eV. In a small cell, VASP's HSE06 repeated 172 sums of the two relaxation energies to 0.3% of their mean in the wider gaps, and to 0.5% in the narrower. In one more it ended in another electronic state, and was 55% higher. A barrier that rests on an extended curve is rough. Searching 61 defects again, with three times the random moves, found a lower state at 7 of their 183 stable charges (4%).", "definitions": "Q is the mass-weighted distance along the straight line from the higher charge's minimum (x = 0) to the lower's (x = 1). A charge's relaxation energy is its energy at the other's structure above its own minimum. Its phonon energy is from the cell's curvature along Q about that minimum, and its Huang–Rhys factor counts the phonons in its relaxation. A barrier on the curves is the least classical energy at which the two states meet, with the carrier at its band's edge. Tunnelling or a crossing off the line can make a real activation energy far lower, and a repulsive centre's field adds to it. Marcus's is (released − λ)²/4λ, for the mean relaxation energy λ, where the two are within twofold. A capture is inverted if it releases more than the final charge's relaxation energy. Light's energies are vertical ones, between the level and that band's edge. They're given where they lie in the gap and both charges keep the carrier on the defect, and don't show that it glows. A width is at half height, for a Gaussian. It takes one vibration along the line for all those in the cell, and so is narrower than they would give wherever soft and stiff ones both take part. A cross-section is for direct capture by many phonons alone, into one final structure, and is the coefficient over √(3kT/m), with the density-of-states mass. It leaves out capture through excited or hydrogen-like states, other vibrations, Auger capture and light, so a real one can be far larger. The carrier is taken to be in its band, though many oxides trap holes by themselves. A host's atom between the sites, with an empty site beside it, has sometimes just swung aside by about 1 Å, with its bonds whole. A small v is a vacancy.", "notes_with_values_in_HSE06_unless_they_name_another_method": ["In this host HSE06 traps a hole with no defect, about 0.35 eV from its band's edge. So a defect binds one only by as much as its level is deeper than that.", "Some of these results are doubtful; see the notes after them."], "band_gap_eV": {"HSE06": 5.62, "DD-r²SCAN": 6.33, "HISS": 6.49, "r²SCAN": 4.47}, "level_above_valence_band_eV": {"HSE06": 4.75, "DD-r²SCAN": 5.09, "HISS": 5.41, "r²SCAN": 1.33}, "distance_between_the_minima_u½Å": {"HSE06": 2.75, "DD-r²SCAN": 2.81, "HISS": 2.83, "r²SCAN": 4.88}, "longest_move_of_an_atom_Å": {"HSE06": 0.23, "DD-r²SCAN": 0.23, "HISS": 0.24, "r²SCAN": 0.69}, "part_of_each_relaxation_energy_from_ions_beyond_the_cell_eV": 0.29, "states": [{"charge": 3, "net_spin_μB": 0, "structure_in_HSE06": "One N lies between the sites, with 2 O at 1.43 to 1.44 Å and 1 Si at 1.80 Å. One Si lies 0.80 Å from a 7-fold site of Hf, with 4 O at 1.69 to 1.80 Å and 1 N at 1.80 Å. A 3-fold site of O is empty, 1.66 Å from the N and 2.71 Å from the Si. Those two atoms are 1.80 Å apart.", "relaxation_energy_eV": {"HSE06": 1.08, "DD-r²SCAN": 1.14, "HISS": 1.2, "r²SCAN": 2.07}, "phonon_energy_meV": {"HSE06": 30, "DD-r²SCAN": 31, "HISS": 31, "r²SCAN": 81}, "Huang_Rhys_factor": {"HSE06": 30.0, "DD-r²SCAN": 32.0, "HISS": 33.0, "r²SCAN": 26.0}}, {"charge": 2, "net_spin_μB": 1, "structure_in_HSE06": "One N lies between the sites, with 2 O at 1.44 Å and 1 Si at 1.80 Å. One Si lies 0.80 Å from a 7-fold site of Hf, with 4 O at 1.69 to 1.80 Å and 1 N at 1.80 Å. A 3-fold site of O is empty, 1.72 Å from the N and 2.71 Å from the Si. Those two atoms are 1.80 Å apart.", "relaxation_is_a_rough_one_from_an_extended_curve_in": "HSE06, DD-r²SCAN and r²SCAN", "relaxation_energy_eV": {"HSE06": 0.82, "DD-r²SCAN": 0.91, "HISS": 0.94, "r²SCAN": 3.66}, "phonon_energy_meV": {"HSE06": 27, "DD-r²SCAN": 27, "HISS": 28, "r²SCAN": 29}, "Huang_Rhys_factor": {"HSE06": 24.0, "DD-r²SCAN": 26.0, "HISS": 27.0, "r²SCAN": 120.0}}], "electron_capture": {"reaction": "N_O–Si_Hf(+3) + e⁻ → N_O–Si_Hf(+2)", "centre": "attractive", "energy_released_eV": {"HSE06": 0.87, "DD-r²SCAN": 1.24, "HISS": 1.08, "r²SCAN": 3.14}, "barrier_rests_on_an_extended_curve_in": "HSE06, DD-r²SCAN, HISS and r²SCAN", "barrier_on_the_curves_eV": {"HSE06": 0.0, "DD-r²SCAN": 0.03, "HISS": 0.01, "r²SCAN": 0.04}, "Marcus's_barrier_eV": {"HSE06": 0.0, "DD-r²SCAN": 0.01, "HISS": 0.0, "r²SCAN": 0.01}, "emitted_light_eV": {"HISS": 0.14}, "absorbed_light_that_frees_the_carrier_eV": {"HSE06": 1.96, "DD-r²SCAN": 2.38, "HISS": 2.29}, "doubts_on_the_cross_section": "A value over 2.4e-14 cm² passes what s-wave scattering allows at 300 K, so it only shows that the capture is very fast.", "direct_multiphonon_cross_section_at_300_K_cm²": {"HSE06": 1.1e-12, "DD-r²SCAN": 4.6e-13, "HISS": 9.7e-13}, "its_range_among_the_hybrids_in_decades": 0.4, "in_HSE06": {"coupling_eV_per_u½Å": 0.039, "coupling_taken_at": "N_O–Si_Hf(+2)", "Sommerfeld_factor_at_300_K": 28.0, "coefficient_at_300_K_cm³_per_s": 9.2e-06, "cross_section_cm²": {"150 K": 2.3e-12, "450 K": 6.4e-13}, "its_activation_energy_near_300_K_eV": -0.03}}, "hole_capture": {"reaction": "N_O–Si_Hf(+2) + h⁺ → N_O–Si_Hf(+3)", "centre": "repulsive", "energy_released_eV": {"HSE06": 4.75, "DD-r²SCAN": 5.09, "HISS": 5.41, "r²SCAN": 1.33}, "barrier_on_the_curves_eV": {"HSE06": "over 2.5", "DD-r²SCAN": "over 2.5", "HISS": "over 2.5"}, "Marcus's_barrier_eV": {"HSE06": "over 2.5", "DD-r²SCAN": "over 2.5", "HISS": "over 2.5", "r²SCAN": 0.21}, "emitted_light_eV": {"HSE06": 3.66, "DD-r²SCAN": 3.95, "HISS": 4.21}, "its_width_at_0_K_eV": {"HSE06": 0.52, "DD-r²SCAN": 0.53, "HISS": 0.55}, "absorbed_light_that_frees_the_carrier_eV": {"HISS": 6.35}, "doubts_on_the_cross_section": "In HSE06 the capture releases over three times its relaxation energy, where one vibration gives far too little, and other routes usually take over. The coupling along the line is very weak, as it is where symmetry forbids it, so other vibrations, or a band just past the edge, may carry the capture.", "direct_multiphonon_cross_section_at_300_K_cm²": {"HSE06": "under 1e-24", "DD-r²SCAN": "under 1e-24", "HISS": "under 1e-24"}, "in_HSE06": {"coupling_eV_per_u½Å": 0.0007, "coupling_taken_at": "N_O–Si_Hf(+2)", "Sommerfeld_factor_at_300_K": 0.00048}}, "agreement_between_methods": {"the_level_lies": {"in the gap's upper half": "HSE06, DD-r²SCAN and HISS", "in the gap's lower half": "r²SCAN"}, "the_lower_barrier_on_the_curves_is": {"the electron's": "HSE06, DD-r²SCAN, HISS and r²SCAN"}, "the_electron's_capture_is": {"inverted": "HSE06, DD-r²SCAN and HISS", "not inverted": "r²SCAN"}, "the_hole's_capture_is": {"inverted": "HSE06, DD-r²SCAN and HISS", "not inverted": "r²SCAN"}, "range_of_λ_among_the_hybrids_as_percent_of_its_mean": 12}, "atoms_in_HSE06": {"orbital_that_takes_the_carrier": "By Löwdin's projections at x = 0.5 and one k-point, which can make like atoms differ, it has 45% on Zr1 (mostly d), 12% on Hf1 (mostly d) and 9% on Zr3 (mostly d), and 6% on the half of the atoms that is furthest from the defect.", "bonds_and_near_distances_that_change_most_Å_from_+3_to_+2": ["Hf1–Zr1 3.75 → 3.52", "Zr1–O13 2.122 → 2.276", "Zr5–O7 2.289 → 2.165", "O7–Hf2 2.386 → 2.305", "Zr1–O11 2.112 → 2.170", "Zr4–O1 2.272 → 2.215", "O12–Zr1 2.070 → 2.125"], "columns": "atom | place at x = 0, in Å from the defect's middle | move to x = 1, in Å | moments at x = 0 and 1, in μB | Bader charges likewise", "nearest_atoms": ["N1 | 0.56 0.34 0.32 | 0.02 -0.01 0.06 | 0.00 0.04 | -0.42 -0.42", "Si1 | 0.12 -1.41 0.20 | 0.00 0.00 0.02 | 0.00 0.01 | 3.26 3.26", "O1 | 0.81 0.50 1.72 | 0.02 -0.04 0.07 | 0.00 0.01 | -0.92 -0.93", "O2 | 1.84 0.44 -0.33 | 0.01 -0.02 0.05 | 0.00 0.00 | -0.93 -0.93", "O3 | -1.02 -1.71 1.39 | 0.00 -0.01 0.02 | 0.00 0.00 | -1.52 -1.52", "O4 | 1.19 -1.99 -1.00 | -0.01 0.01 0.00 | 0.00 0.00 | -1.52 -1.53", "O5 | -1.23 -1.55 -0.97 | -0.01 -0.02 0.02 | 0.00 0.01 | -1.51 -1.51", "O6 | 1.36 -1.99 1.37 | 0.00 -0.03 0.00 | 0.00 0.00 | -1.49 -1.50", "O7 | -1.35 3.15 -1.04 | -0.03 0.22 -0.02 | 0.00 0.04 | -1.40 -1.43", "Hf1 | -2.56 2.14 0.32 | 0.08 0.00 -0.08 | 0.00 0.16 | 2.76 2.67", "Zr1 | -0.05 2.16 -2.47 | -0.10 -0.06 0.07 | 0.00 0.43 | 2.72 2.37", "O8 | -3.18 0.42 -0.52 | -0.04 -0.01 0.02 | 0.00 0.02 | -1.38 -1.39", "O9 | -1.83 1.06 1.95 | 0.00 0.00 -0.01 | 0.00 0.00 | -1.36 -1.36", "O10 | -0.67 -3.95 -0.50 | 0.00 -0.01 0.00 | 0.00 0.00 | -1.38 -1.38", "O11 | 1.26 3.04 -1.07 | -0.01 0.00 0.02 | 0.00 0.01 | -1.39 -1.40", "Zr2 | -0.14 2.14 2.75 | 0.00 -0.01 -0.01 | 0.00 0.01 | 2.76 2.76", "Zr3 | -2.72 -0.59 -2.32 | 0.02 0.03 0.04 | 0.00 0.08 | 2.75 2.73", "Zr4 | 2.53 -0.61 2.69 | 0.01 0.00 0.00 | 0.00 0.00 | 2.76 2.76", "Hf2 | 0.23 4.43 0.22 | -0.01 0.01 -0.02 | 0.00 0.01 | 2.79 2.79", "O12 | -1.15 3.48 -3.62 | -0.04 0.01 -0.01 | 0.00 0.01 | -1.37 -1.38", "O13 | 1.46 3.09 -3.63 | 0.02 0.02 0.01 | 0.00 0.01 | -1.37 -1.38", "Zr5 | -2.74 4.44 -2.31 | -0.01 0.01 -0.03 | 0.00 0.02 | 2.75 2.75"]}, "curves_in_HSE06": {"columns": "x | Q in u½Å | the cell's energy in eV above its own minimum, of N_O–Si_Hf(+3) | of N_O–Si_Hf(+2). Brackets mark a point that the curve leaves out, as one charge's electrons are changing their state there or before it, and a dash one that wasn't obtained.", "points": ["-1.73 | -4.77 | 2.612 | –", "-1.28 | -3.54 | 1.408 | –", "-0.85 | -2.34 | 0.606 | –", "-0.42 | -1.14 | 0.143 | (0.633)", "0.00 | 0.00 | 0.000 | (0.480)", "0.25 | 0.69 | 0.051 | 0.308", "0.50 | 1.38 | 0.202 | 0.147", "0.75 | 2.07 | 0.451 | 0.039", "1.00 | 2.75 | 0.798 | 0.000", "1.48 | 4.08 | 1.734 | 0.157", "1.93 | 5.31 | 2.923 | 0.614", "2.39 | 6.57 | 4.423 | 1.410", "2.86 | 7.87 | 6.279 | 2.606"]}, "host_crystal": {"primitive_cell_Å": ["0.0000 5.0511 0.0000", "-0.0077 0.0000 5.0781", "5.2654 0.0000 -0.0080"], "supercell_matrix": [[-2, 1, -1], [1, -2, -1], [-1, -2, 1]], "nearest_image_Å": 12.5, "means_over_directions_in_r²SCAN": {"optical_permittivity": 4.88, "static_permittivity": 23.6, "mean_longitudinal_optical_phonon_meV": 83}, "masses_of_one_band_and_valley_in_HSE06": {"electron": {"density_of_states": 1.8, "harmonic_mean": 1.8}, "hole": {"density_of_states": 2.5, "harmonic_mean": 1.7}}}, "notes_on_the_results": {"notes_with_values_in_HSE06_unless_they_name_another_method": ["In N_O–Si_Hf(+3), N has left its site.", "At the other charge's structure N_O–Si_Hf(+3) has a lower electronic state than the one whose values are given: by 0.14 eV in r²SCAN (net spin 0 μB).", "This N_O–Si_Hf(+2) lies 2.60 eV above the lowest that was found at that charge, which lies on site 3 of O's 4 kinds (2 Hf and 2 Zr at a mean 2.19 Å in the crystal). The level between the two charges' lowest states, which needs a change of site, is at 2.14 eV from the valence band's edge.", "In N_O–Si_Hf(+2), N has left its site.", "In r²SCAN an atom ended over 0.25 Å from its start, so the values are for another structure than HSE06's.", "In r²SCAN an atom moves by over 0.6 Å, so one straight vibration describes the change only roughly."]}, "run_times": ["HSE06 relaxation and search for lower electronic states in our DFT code, 4 runs (144 atoms): 31 to 43 s each on one H100.", "HSE06 in our DFT code: both charges' relaxations, the points of both curves, and the searches for lower electronic states (144 atoms): 208 s on one H100.", "HSE06 relaxation of the perfect supercell, and band edges in the primitive cell, in our DFT code (144 atoms): 24 s on one H200.", "HSE06 electron–phonon couplings with the band edges in our DFT code (144 atoms): 104 s on one H100.", "DD-r²SCAN in our DFT code: both charges' relaxations, the points of both curves, and the searches for lower electronic states (144 atoms): 251 s on one H100.", "DD-r²SCAN relaxation of the perfect supercell, and band edges in the primitive cell, in our DFT code (144 atoms): 24 s on one H200.", "HISS in our DFT code: both charges' relaxations, the points of both curves, and the searches for lower electronic states (144 atoms): 319 s on one H100.", "HISS relaxation of the perfect supercell, and band edges in the primitive cell, in our DFT code (144 atoms): 34 s on one H200.", "r²SCAN in our DFT code: both charges' relaxations, the points of both curves, and the searches for lower electronic states (144 atoms): 2,015 s on 32 vCPUs (AMD EPYC 9755).", "r²SCAN relaxation of the perfect supercell, and band edges in the primitive cell, in our DFT code (144 atoms): 17 s on 32 vCPUs (AMD EPYC)."]}